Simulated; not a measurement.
{"formula": "Fe4Ir2GaGe", "space_group": "P-4m2", "property": "relaxed structure and formation energy", "method": {"name": "r²SCAN", "program": "dft", "known_error": "On magnetic metals in our tests, it missed measured formation enthalpies by 0.08 eV per atom and volumes by 2% on average. Its competing phases and elements may have used any of our builds. Put on one zero, their energies agreed within 0.13 meV per atom in nine of ten, but about one magnetic run in fifty ended in another state."}, "notes": ["A learned potential took the relaxation's first steps, and DFT finished it. No distortion of lower symmetry was looked for, except any that an order of spins or orbitals brings, so the crystal may be unstable against one.", "The values with spin–orbit coupling rest on a further run, with no atom moved and the spins started along c. All the others leave it out.", "The hull is built from a list of measured and predicted phases of these elements, in the same method. Most of those were relaxed by a learned potential and then loosely by DFT, which in a few left the potential's cell as it was.", "In our tests the cohesive energies of 22 transition metals missed by 0.4 eV per atom on average, and a compound carries its elements' errors in proportion.", "The states at the Fermi level are averaged over about 0.1 eV.", "A label such as Fe1 counts that element's sites, in the structure's order.", "Our list of phases has no other structure of this formula, so none was compared.", "r²SCAN puts the magnetic metals Cr, Fe and Co too low in energy beside many of their compounds, so one that has been made can seem unstable, most of all where that element is among its competing phases. In our tests, the formation energies of CoSb, Co₂P, Zr₂Co, HfCo₂, FeGe, FeSi and Cr₃Si lay about 0.1 to 0.2 eV per atom above measured ones, but those of Pt's alloys with Cr or Fe (CrPt₃, FePt, FePt₃ and Fe₃Pt) lay about as far below.", "r²SCAN can give a metal moments that are too large, or that the real one lacks, and can choose the wrong order."], "values": {"formation_energy_eV_per_atom": -0.206, "energy_above_hull_meV_per_atom": 37, "cohesive_energy_eV_per_atom": 5.16, "band_gap_eV": 0.0, "states_at_fermi_level_per_eV_per_atom": 0.56, "unenhanced_sommerfeld_coefficient_mJ_per_K2_per_mol_of_atoms": 1.31, "density_g_per_cm3": 12.04, "volume_Å3_per_atom": 12.93, "magnetic_order": "ferromagnetic", "kind_of_order_is_decided_in_this_method": true, "net_moment_μB_per_formula_unit": 11.22, "formation_energy_with_spin_orbit_eV_per_atom": -0.2, "band_gap_with_spin_orbit_eV": 0.0, "states_at_fermi_level_with_spin_orbit_per_eV_per_atom": 0.55, "dimensions_of_bonding": 3, "is_polar": false, "nearest_neighbours_Å": {"Fe–Ir": 2.55, "Ir–Ge": 2.55, "Fe–Fe": 2.56, "Fe–Ga": 2.56}, "neighbours": {"Fe1": "4 Fe at 2.56 Å, 4 Ir at 2.57 Å, 2 Ge at 2.96 Å and 4 Ga at 2.96 Å", "Fe2": "4 Ir at 2.55 Å, 4 Fe at 2.56 Å, 2 Ga at 2.96 Å and 4 Ge at 2.96 Å", "Fe3": "4 Fe at 2.56 Å, 2 Ge at 2.56 Å, 2 Ga at 2.56 Å and 6 Ir (1 at 2.93, 4 at 2.96 and 1 at 2.98 Å)", "Ir": "10 Fe (4 at 2.55 to 2.57 and 6 at 2.93 to 2.98 Å), 2 Ge at 2.55 Å and 2 Ga at 2.57 Å", "Ga": "10 Fe (4 at 2.56 and 6 at 2.96 Å) and 4 Ir at 2.57 Å", "Ge": "4 Ir at 2.55 Å and 10 Fe (4 at 2.56 and 6 at 2.96 Å)"}, "lowest_mixture_of_other_formulas": [{"formula": "Fe13Ir3", "space_group": "P4/mmm", "share_of_atoms": 0.515, "formation_energy_eV_per_atom": -0.133, "structure_is_by_analogy": true}, {"formula": "Ir3Ga5", "space_group": "P-4n2", "share_of_atoms": 0.2, "formation_energy_eV_per_atom": -0.517, "structure_is_from": "the Materials Project"}, {"formula": "Ir4Ge5", "space_group": "P-4c2", "share_of_atoms": 0.176, "formation_energy_eV_per_atom": -0.355, "structure_is_from": "the Materials Project"}, {"formula": "Fe3Ge", "space_group": "Pm-3m", "share_of_atoms": 0.108, "formation_energy_eV_per_atom": -0.075, "structure_is_from": "the Materials Project"}], "energy_above_that_mixture_meV_per_atom": 37}, "structure": {"cell": {"a": 4.183, "c": 5.913}, "sites": [["Fe", "1a", 0, 0, 0], ["Fe", "1c", 0.5, 0.5, 0.5], ["Fe", "2g", 0, 0.5, 0.2501], ["Ir", "2g", 0, 0.5, 0.7462], ["Ga", "1b", 0.5, 0.5, 0], ["Ge", "1d", 0, 0, 0.5]], "relaxed_in": "r²SCAN", "before_relaxation": {"source": "a calculated one from the Open Quantum Materials Database", "space_group": "P-4m2", "cell": {"a": 4.19, "c": 5.928}, "sites": [["Fe", "1a", 0, 0, 0], ["Fe", "1c", 0.5, 0.5, 0.5], ["Fe", "2g", 0, 0.5, 0.2516], ["Ir", "2g", 0, 0.5, 0.7475], ["Ga", "1b", 0.5, 0.5, 0], ["Ge", "1d", 0, 0, 0.5]]}}, "notes_on_the_results": {"notes": ["The formation energy is relative to ferromagnetic bcc Fe, fcc Ir, α-Ga and diamond Ge."]}, "run_times": {"relaxation_and_ground_state": ["The learned potential PET-OMat, first guess at the structure, which DFT may not use (8 atoms): 11 s on 4 vCPUs (AMD EPYC).", "r²SCAN single point, 14 runs: from 11 s (8 atoms, 294 k-points, light settings) to 52 s (8 atoms, 864 k-points, spin-polarised) on 4 vCPUs, summing to 5.4 min.", "r²SCAN single point, 6 runs (16 atoms, spin-polarised): from 10 s (144 k-points, light settings) to 43 s (420 k-points) on 16 vCPUs, summing to 2.1 min.", "r²SCAN relaxation, 4 runs (spin-polarised): from 14 s (8 atoms, 392 k-points, 5 steps) to 32 s (16 atoms, 225 k-points, 5 steps) on 16 vCPUs (AMD EPYC), summing to 1.7 min.", "r²SCAN single point with band energies (8 atoms, 864 k-points, bands at 207 k-points, spin-polarised): 24 s on 16 vCPUs (AMD EPYC).", "r²SCAN single point with density of states (8 atoms, 245 k-points, 1,960-point k-mesh for the density of states, spin-polarised): 21 s on 16 vCPUs (AMD EPYC).", "r²SCAN+SOC single point with density of states (8 atoms, 245 k-points, 1,960-point k-mesh for the density of states): 32 s on 16 vCPUs (AMD EPYC).", "Together these used 1.7 vCPU-hours."]}}